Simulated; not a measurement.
{"formula": "Sr2TiRuO6", "space_group": "Fm-3m", "property": "magnetic moments under pressure", "method": {"name": "r²SCAN, from cells of slightly less and more volume with the shape and atoms relaxed, at 0 K", "program": "dft", "known_error": "In our tests of r²SCAN on three strongly magnetic metals, the net moment's fall with pressure was within 12% of the measured one in two of them, but three times too small in YFe₂, and in 29 crystals whose d ln m/d ln V was 1 or more, another meta-GGA found no magnetic order in half, and typically differed by a factor of two in the rest."}, "notes": ["The remaining notes are on the crystal's structure and ground state.", "Without a U, r²SCAN can turn an insulating oxide or halide with moments into a metal.", "r²SCAN can give a metal moments that are too large, or that the real one lacks, and can choose the wrong order."], "caution": "The crystal's structure or ground state is in some doubt; see the notes after the results.", "structure": {"cell": {"a": 7.831}, "sites": [["Sr", "8c", 0.25, 0.25, 0.25], ["Ti", "4a", 0, 0, 0], ["Ru", "4b", 0.5, 0.5, 0.5], ["O", "24e", 0.2486, 0, 0]], "relaxed_in": "r²SCAN", "starting_structure": "a calculated one from the Alexandria database"}, "values": {"log_moment_slope_with_log_volume": 0.24, "hydrostatic_bulk_modulus_GPa": 192}, "ground_state": {"method": "r²SCAN", "program": "dft", "energy_above_hull_meV_per_atom": 0, "magnetic_order": "ferromagnetic"}, "notes_on_the_results": {"notes": ["With 2% less and more volume (steps of 0.02 in ln V), and the shape and atoms relaxed, in the same magnetic order, the pressure changes by +4.01 and −3.67 GPa, which is a bulk modulus of 192 GPa.", "The integral of the spin density's size, which is 0.23 μB per atom, changes by −0.47% when squeezed and by +0.48% when stretched, so d ln m/d ln V is 0.24. The net moment doesn't change.", "The remaining notes are on the crystal's structure and ground state.", "The Ru ions lie on a symmetry axis and, by a rough count from the net moment, may have their d level partly filled. Uniform strains that split it led to no clearly lower state, but no run started from a Jahn–Teller distortion that alternates from ion to ion. So r²SCAN could have missed a gap that needs such a distortion, or an order of the orbitals or charges.", "The ground state leaves out spin–orbit coupling, which is strong on Ru, and can change or remove the moments, and with them the order and any gap."]}, "run_times": {"this_property": ["r²SCAN relaxation in a fixed cell, 3 runs (10 atoms, 9×9×9 k-mesh, spin-polarised): from 6 s (1 step) to 10 s (3 steps) on 16 vCPUs (AMD EPYC), summing to 23 s."]}}